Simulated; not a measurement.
{"formula": "Ba2BiCoO5", "space_group": "Cmc2_1", "property": "electronic permittivity and Born charges", "method": {"name": "HSE06 perturbation theory, with the ions held, on the structure from r²SCAN+U (U = 2.3 eV on Co), in its magnetic order and averaged over that order's domains", "program": "dft", "known_error": "In our tests of HSE06 on 15 magnetic insulators, beside four in which it gave no value or didn't finish, the electronic permittivity was typically 6% from the measured one, and no crystal's mean error was much over 10%, except in two compounds of Eu, whose values were 20 and 51% too high."}, "notes": ["The indices and the reflectance, at normal incidence, hold well below the gap and above the vibrations, and the polarisability is by Clausius and Mossotti's relation. A single permittivity is a mean over directions, and the single index and the reflectance follow from the mean electronic permittivity. The principal indices are listed lowest first, and the birefringence is their spread.", "Tensors have x along a and y in the plane of a and b, and a Born tensor is that of the atom at its site's listed position, with a row for each direction of the field. An element's sites are numbered in the structure's order.", "The values leave out spin–orbit coupling.", "The remaining notes are on the crystal's structure and ground state.", "In our tests on oxides, the gap in r²SCAN with a U missed measured ones by 0.5 eV on average, and was about as often too wide as too narrow.", "r²SCAN+U can choose the wrong magnetic order, or give one to a crystal that really has none."], "caution": "Some of these results are doubtful; see the notes after them.", "values": {"electronic_permittivity": 4.6, "refractive_index": 2.14, "principal_refractive_indices": [2.076, 2.088, 2.264], "birefringence": 0.188, "reflectance_below_the_gap": 0.132, "electronic_polarisability_Å3_per_formula_unit": 20.4, "electronic_permittivity_tensor": [[5.13, 0, 0], [0, 4.31, 0], [0, 0, 4.36]], "born_charges_e": [{"site": "Ba1", "mean": 2.83, "tensor": [[2.33, 0, 0], [0, 3.11, 0.07], [0, 0.72, 3.05]]}, {"site": "Ba2", "mean": 2.81, "tensor": [[2.49, 0, 0], [0, 2.99, -0.57], [0, 0.37, 2.95]]}, {"site": "Bi", "mean": 3.89, "tensor": [[5.64, 0, 0], [0, 2.97, -0.63], [0, -0.6, 3.05]]}, {"site": "Co", "mean": 3.21, "tensor": [[4.32, 0, 0], [0, 2.81, 0.62], [0, 1.3, 2.49]]}, {"site": "O1", "mean": -2.54, "tensor": [[-3.92, 0, 0], [0, -2.07, -0.36], [0, -0.11, -1.61]]}, {"site": "O2", "mean": -2.8, "tensor": [[-3.76, 0, 0], [0, -2.01, -0.12], [0, -0.3, -2.63]]}, {"site": "O3", "mean": -2.63, "tensor": [[-2.96, 0, 0], [0, -2.83, -0.43], [0, -0.78, -2.11]]}, {"site": "O4", "mean": -2.33, "tensor": [[-2.08, 0, 0], [0, -2.81, -0.54], [0, -0.15, -2.11]]}, {"site": "O5", "mean": -2.44, "tensor": [[-2.06, 0, 0], [0, -2.17, 0.15], [0, 0.34, -3.09]]}]}, "structure": {"cell": {"a": 3.574, "b": 14.265, "c": 12.275}, "sites": [["Ba", "4a", 0, 0.0817, 0], ["Ba", "4a", 0, 0.1565, 0.3062], ["Bi", "4a", 0, 0.1964, 0.5827], ["Co", "4a", 0, 0.4542, 0.2425], ["O", "4a", 0, 0.0151, 0.6889], ["O", "4a", 0, 0.2625, 0.9626], ["O", "4a", 0, 0.3273, 0.2088], ["O", "4a", 0, 0.334, 0.6371], ["O", "4a", 0, 0.4875, 0.874]], "relaxed_in": "r²SCAN+U (U = 2.3 eV on Co)", "starting_structure": "a calculated one from the Alexandria database"}, "ground_state": {"method": "r²SCAN+U", "program": "dft", "energy_above_hull_meV_per_atom": 76, "magnetic_order": "antiferromagnetic"}, "notes_on_the_results": {"notes": ["Where the gap without exact exchange is narrow or closed, as it is here, HSE06's electronic permittivity can be far off. In our test on PbS, as HSE06 relaxed it, it was 24% too low.", "The structure's stability wasn't tested in HSE06. In r²SCAN+U a vibration at Γ is imaginary, at 55i cm⁻¹."]}, "run_times": {"this_property": ["HSE06 single point (36 atoms, 12 k-points, spin-polarised): 24 min on 16 vCPUs (Intel Xeon).", "HSE06 DFPT permittivity and Born charges with their ground state (36 atoms, 12 k-points, further k-points of its own for the field's response, spin-polarised): 30 min on 32 vCPUs (Intel Xeon).", "Together these used 22 vCPU-hours."]}}